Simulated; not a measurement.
{"formula": "SrRuO3", "space_group": "I4/mcm", "property": "dilute substitutional solute", "of": {"solute": "F", "on_the_site_of": "O"}, "method": {"name": "r²SCAN supercell, relaxed in a fixed cell and corrected for its strain", "program": "dft", "known_error": "In pure non-magnetic metals, plain r²SCAN missed 22 measured heats of solution by 0.13 eV on average and up to 0.5, 32 changes of volume by 0.6 Å³ and up to 3.8, with transition metals' the worst, and 18 bindings with a vacancy by 0.07 eV and up to 0.2, and all three heats at saturation were 0.3 to 0.7 eV too high; no compound was checked; no magnet was checked in this functional."}, "notes": ["An element's sites are numbered in the order in which the structure lists them.", "The remaining notes are on the crystal's structure and ground state.", "A real form can lie above another if it is made at high pressure or temperature. DFT can also misrank two forms, as r²SCAN puts rutile above anatase, and hcp Co above bcc.", "Without a U, r²SCAN can turn an insulating oxide or halide with moments into a metal.", "r²SCAN can give a metal moments that are too large, or that the real one lacks, and can choose the wrong order."], "caution": "The crystal's structure or ground state is in some doubt; see the notes after the results.", "structure": {"cell": {"a": 5.519, "c": 7.965}, "sites": [["Sr", "4b", 0, 0.5, 0.25], ["Ru", "4c", 0, 0, 0], ["O", "4a", 0, 0, 0.25], ["O", "8h", 0.2059, 0.7059, 0]], "relaxed_in": "r²SCAN", "starting_structure": "a calculated one from the Materials Project"}, "values": {"replaces": "O", "site": ["O", "8h", 0.2059, 0.7059, 0], "heat_of_solution_from_its_element_eV": -2.68, "chemical_potential_of_the_replaced_atom_for_that_heat_from_its_element_eV": -1.92, "heat_of_solution_at_saturation_eV": 1.39, "change_of_volume_Å3_per_solute_atom": 3.1}, "ground_state": {"method": "r²SCAN", "program": "dft", "energy_above_hull_meV_per_atom": 6, "magnetic_order": "ferromagnetic"}, "notes_on_the_results": {"notes": ["One atom of F took the place of one of O in a ferromagnetic supercell of 60 atoms that repeats every 9.6 Å, and the atoms were relaxed in the fixed cell. Each of two unlike sites was calculated.", "Its heat of solution on O2 is −2.68 eV, counted from F₂ molecules, so dissolving it gives off heat. That is for the growth of the host that favours the solute most, with a chemical potential, counted from the element at 0 K, of −1.92 eV for O, in equilibrium with elemental Ru and solid Sr₄Ru₃O₁₀ from the Materials Project. The heat would be −2.66 eV on O1. At saturation the heat on O2 is 1.39 eV, with chemical potentials, counted from the elements at 0 K, of −3.93 eV for F and −1.79 eV for O, in equilibrium with elemental Ru, solid RuO₂ from the Materials Project and solid SrF₂ from the Materials Project. The higher the heat at saturation, the less dissolves there. The other elements' sites weren't calculated, and may be cheaper.", "With the F on O2, relaxing moves the nearest atoms: 2 Ru by 0.12 Å outwards. The F ends 0.16 Å off the site, and as nearest neighbours has 2 Ru at 2.11 Å and 1 Sr at 2.49 Å. By the cell's stress and the host's bulk modulus, each atom of F would swell the crystal by 3.1 Å³, or 26% of a mean atom's volume. The solute is set against the supercell relaxed without it, which lies 0.08 eV under the undistorted crystal. The F has next to no moment. It changes the crystal's net moment by −1.10 μB.", "On O1 the F would change the volume by +3.7 Å³, and has 2 Ru at 2.13 Å.", "No site between the atoms was calculated. Each cell was relaxed again after the F had been pushed 0.3 Å off its place, so that no symmetry could hold it. That gained no more than 0.02 eV. A lower form may still have been missed. Zero-point motion and the entropy of vibrations are left out.", "The remaining notes are on the crystal's structure and ground state.", "The crystal lies 6 meV per atom above another structure of this formula, one from the Materials Project in space group Pnma.", "The Ru ions lie on a symmetry axis and, by a rough count from the net moment, may have their d level partly filled, and no run started from a Jahn–Teller distortion that alternates from ion to ion. So r²SCAN could have missed a gap that needs such a distortion, or an order of the orbitals or charges.", "The ground state leaves out spin–orbit coupling, which is strong on Ru, and can change or remove the moments, and with them the order and any gap."]}, "run_times": {"this_property": ["Choice of a supercell: 2 s on 16 vCPUs (AMD EPYC).", "r²SCAN single point, 5 runs (spin-polarised): from 26 s (10 atoms, 1,296 k-points) to 12 min (60 atoms, 216 k-points) on 16 vCPUs (AMD EPYC), summing to 24 min.", "r²SCAN single point, 2 runs (60 atoms, 216 k-points, spin-polarised): 6.8 to 7.9 min each on 32 vCPUs (AMD EPYC).", "r²SCAN relaxation in a fixed cell, 6 runs (60 atoms, 3×3×3 k-mesh, spin-polarised): from 2.1 min (5 steps) to 3.8 min (8 steps) on 16 vCPUs (AMD EPYC), summing to 17 min.", "Together these used 19 vCPU-hours.", "Its runs, timed or not, include those on the perfect crystal, but not any shared ones behind its elements' energies and its competing phases."]}}